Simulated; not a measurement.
{"formula": "SrMg2CrN4", "space_group": "Pmn2_1", "property": "Seebeck coefficient against doping and temperature", "of": {"carriers": "holes"}, "method": {"name": "Boltzmann equation at a constant relaxation time, on HSE06's bands with spin–orbit coupling, as our own script fitted them to its levels and r²SCAN's", "program": "The DFT code and BoltzTraP2 26.3.1", "known_error": "In our only tests with gaps over 1 eV in r²SCAN, on three oxides and TiCoSb, whose gaps reach 2.2 eV, it fell short of all 14 measured coefficients, typically by a third."}, "notes": ["BoltzTraP2 interpolated the bands from 164 k-points that symmetry leaves distinct, and misses further points near the edges by about 1 meV.", "Each mass is that of one parabolic band with as many holes and the same conductivity or Seebeck coefficient.", "The values without an axis are for grains of all orientations side by side.", "While one sign of carrier conducts, the coefficient depends on how the relaxation time changes with energy, and not on its length. The second set of values has scattering in proportion to the density of states, which in doped crystals missed measurements by more, nearly always falling short, and sometimes had the wrong sign.", "Doping only moves the Fermi level in the static crystal's bands, which is crude at 10²¹ per cm³. Phonon drag and polarons are left out, and whether the crystal can be so doped or so heated isn't calculated.", "The remaining notes are on the crystal's structure and ground state.", "The gap in r²SCAN is typically 20 to 30% too narrow, by our tests."], "caution": "Some of these results are doubtful; see the notes after them.", "values": {"net_doping_per_cm3": [1e+18, 1e+19, 1e+20, 1e+21], "seebeck_coefficient_microvolt_per_K": {"300 K": [595, 398, 212, 101], "600 K": [727, 530, 336, 172], "900 K": [795, 597, 400, 215]}, "seebeck_coefficient_with_scattering_by_density_of_states_microvolt_per_K": {"300 K": [526, 329, 145, 19], "600 K": [627, 429, 235, 75], "900 K": [696, 498, 302, 125]}, "seebeck_coefficient_by_axis_microvolt_per_K": {"a": {"300 K": [625, 428, 245, 134], "600 K": [772, 574, 379, 199], "900 K": [823, 625, 427, 233]}, "b": {"300 K": [594, 397, 214, 117], "600 K": [743, 545, 352, 187], "900 K": [808, 610, 413, 225]}, "c": {"300 K": [584, 386, 198, 64], "600 K": [690, 492, 298, 135], "900 K": [760, 562, 365, 185]}}, "conductivity_over_relaxation_time_1e18_per_ohm_m_s": {"300 K": [0.014, 0.14, 1.4, 12], "600 K": [0.012, 0.12, 1.2, 11], "900 K": [0.01, 0.1, 1.0, 9.3]}, "conductivity_over_relaxation_time_by_axis_1e18_per_ohm_m_s": {"a": {"300 K": [0.0089, 0.089, 0.91, 12], "600 K": [0.011, 0.11, 1.1, 12], "900 K": [0.01, 0.1, 1.0, 10]}, "b": {"300 K": [0.01, 0.1, 0.99, 9.4], "600 K": [0.0094, 0.094, 0.93, 9.0], "900 K": [0.0084, 0.084, 0.83, 8.0]}, "c": {"300 K": [0.024, 0.24, 2.3, 15], "600 K": [0.016, 0.16, 1.6, 12], "900 K": [0.011, 0.11, 1.1, 9.4]}}, "fermi_level_below_the_valence_band_top_eV": {"300 K": [-0.11, -0.05, 0.02, 0.13], "600 K": [-0.29, -0.17, -0.05, 0.1], "900 K": [-0.51, -0.33, -0.15, 0.05]}, "conductivity_mass_in_electron_masses": {"300 K": [2.0, 2.0, 2.0, 2.4], "600 K": [2.3, 2.3, 2.4, 2.6], "900 K": [2.8, 2.8, 2.8, 3.0]}, "seebeck_mass_in_electron_masses": {"300 K": [2.2, 2.2, 2.3, 3.6], "600 K": [3.1, 3.1, 3.2, 3.8], "900 K": [3.4, 3.5, 3.5, 3.6]}, "highest_power_factor_over_relaxation_time_1e10_W_per_m_K2_s": {"300 K": 12, "600 K": 32, "900 K": 43}, "doping_at_that_power_factor_per_cm3": {"300 K": 1e+21, "600 K": 1e+21, "900 K": 1e+21}, "seebeck_coefficient_at_that_power_factor_microvolt_per_K": {"300 K": 101, "600 K": 172, "900 K": 215}, "gap_of_these_bands_eV": 2.73}, "structure": {"cell": {"a": 7.235, "b": 5.597, "c": 5.391}, "sites": [["Sr", "2a", 0, 0.1592, 0], ["Mg", "4b", 0.2433, 0.333, 0.4862], ["Cr", "2a", 0, 0.8011, 0.4772], ["N", "2a", 0, 0.1175, 0.512], ["N", "2a", 0, 0.739, 0.1604], ["N", "4b", 0.1924, 0.6755, 0.6116]], "relaxed_in": "r²SCAN", "starting_structure": "a calculated one from the Alexandria database"}, "ground_state": {"method": "r²SCAN", "program": "dft", "energy_above_hull_meV_per_atom": 43, "magnetic_order": "none"}, "notes_on_the_results": {"notes": ["The bands are r²SCAN's, corrected by a fit to HSE06's own levels at 50 k-points. Near the edges the fit misses a point that is left out of it by about 12 meV, on average.", "The bands have a gap of 2.73 eV, against a gap of 1.86 eV in r²SCAN with spin–orbit coupling.", "Within 0.3 eV of their top, the valence bands have maxima at the zone-boundary point k = (0, 0.5, 0) (one valley), at a point near k = (0, 0.5, 0.32) (2 valleys, 0.13 eV lower), at the zone-boundary point k = (0, 0.5, 0) (one valley, 0.13 eV lower), at a point near k = (0, 0.5, 0.15) (2 valleys, in one spin–orbit branch, 0.17 eV lower) and further off at other points. Here k is in the reciprocal axes of the conventional cell. Valleys with a barrier of under 15 meV between them count as one. Where the coupling parts the spins, a valley that is named for a point may lie beside it.", "The highest power factor is sought among the dopings of 10¹⁷ to 10²¹ per cm³ that give the coefficient the carriers' own sign, and leave the Fermi level within 0.5 eV of the gap. At 300, 600 and 900 K it is still rising at one of those limits."]}, "run_times": {"this_property": ["r²SCAN+SOC single point with band energies, 5 runs (16 atoms, 48 k-points): from 17 s (bands at 8 k-points) to 69 s (bands at 68 k-points) on 16 vCPUs (Intel Xeon), summing to 3.9 min.", "Gaussian-process model of a hybrid's correction to the bands, 4 runs: 1 to 3 s each on 4 vCPUs, summing to 8 s.", "HSE06+SOC single point with band energies, 3 runs (16 atoms, 3×3×3 k-mesh, light settings): from 3.5 min to 6.2 min (both of those: bands at 12 k-points) on 16 vCPUs (Intel Xeon), summing to 15 min.", "BoltzTraP2, band interpolation and Boltzmann transport (16 atoms, 22 bands, 164 irreducible k-points): 5 s on 4 vCPUs (AMD EPYC).", "BoltzTraP2, band interpolation and search for valleys (16 atoms, 22 bands, 164 irreducible k-points): 2 s on 4 vCPUs (AMD EPYC).", "Together these used 5.2 vCPU-hours."]}}